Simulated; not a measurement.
{"formula": "La2YAs3", "space_group": "P-3m1", "property": "band gap", "method": {"name": "HSE06, without phonons or spin–orbit coupling", "program": "dft", "known_error": "In our tests HSE06 closed several narrow gaps, of up to 0.3 eV, and an optical one of 0.75 eV. A zero can also be false where the real crystal has a lower symmetry."}, "caution": "The crystal's structure or ground state is in some doubt; see the notes after the results.", "values": {"band_gap_eV": 0.0}, "structure": {"cell": {"a": 4.281, "c": 10.482}, "sites": [["La", "2d", "1/3", "2/3", 0.3268], ["Y", "1a", 0, 0, 0], ["As", "1b", 0, 0, 0.5], ["As", "2d", "1/3", "2/3", 0.8451]], "relaxed_in": "r²SCAN+rVV10", "starting_structure": "a calculated one from the Open Quantum Materials Database"}, "ground_state": {"method": "r²SCAN+rVV10", "program": "dft", "energy_above_hull_meV_per_atom": 12, "band_gap_eV": 0.0, "magnetic_order": "none"}, "notes_on_the_results": {"notes": ["The valence and conduction bands overlap, by at least 0.17 eV.", "The remaining notes are on the crystal's structure and ground state.", "The ground state's bands, in r²SCAN+rVV10, touch or overlap only slightly, and that functional can close a real gap."]}, "run_times": {"this_property": ["HSE06 single point with band energies (6 atoms, 144 k-points, bands at 1 k-point): 56 s on 16 vCPUs (AMD EPYC)."]}}